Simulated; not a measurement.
{"formula": "Y8As4Se3", "space_group": "C2/m", "property": "plasma frequency and Fermi velocity", "method": {"name": "r²SCAN+rVV10", "program": "The DFT code and BoltzTraP2 26.3.1", "known_error": "In our tests on 28 metals, its plasma frequencies missed the measured ones by 13% in the median and were mostly too high, most of all in the magnets Fe and FeSn, at 1.7 and 2.6 times the measured."}, "notes": ["BoltzTraP2 interpolated the bands from 1098 irreducible k-points. The sums over the Fermi surface are at 300 K, without spin–orbit coupling. The plasma frequency is Drude's, unscreened. All electrons are taken to have one mean free path λ, which isn't calculated. Correlations that make electrons heavier are left out."], "structure": {"cell": {"a": 11.459, "b": 11.478, "c": 8.106, "beta": 134.8}, "sites": [["Y", "4g", 0, 0.248, 0], ["Y", "4h", 0, 0.2541, 0.5], ["Y", "4i", 0.248, 0, 0.4901], ["Y", "4i", 0.2529, 0, 0.0052], ["As", "2a", 0, 0, 0], ["As", "2d", 0, 0.5, 0.5], ["As", "4e", 0.25, 0.25, 0], ["Se", "2c", 0, 0, 0.5], ["Se", "4f", 0.25, 0.25, 0.5]], "relaxed_in": "r²SCAN+rVV10", "starting_structure": "a calculated one from the Alexandria database"}, "values": {"plasma_frequency_eV": 3.01, "rms_fermi_velocity_1e5_m_per_s": 4.37, "resistivity_times_mean_free_path_1e-16_ohm_m2": 26.7, "lowest_plasma_frequency_eV": 2.82, "highest_plasma_frequency_eV": 3.16, "resistivity_times_mean_free_path_along_best_axis_1e-16_ohm_m2": 24.2, "resistivity_times_mean_free_path_along_worst_axis_1e-16_ohm_m2": 29.7}, "ground_state": {"method": "r²SCAN+rVV10", "program": "dft", "energy_above_hull_meV_per_atom": 39, "magnetic_order": "none"}, "notes_on_the_results": {"notes": ["The plasma frequency is 3.16 eV at 7° from a, 3.03 along b and 2.82 at 7° from the normal to the ab plane, with a root mean square of 3.01. On their own k-mesh, these sums have 0.46 states per eV and atom at the Fermi level.", "The resistivity times λ is 24.2 × 10⁻¹⁶ Ω m² at 6° from a, 26.8 along b and 29.7 at 6° from the normal to the ab plane, with a harmonic mean of 26.7."]}, "run_times": {"this_property": ["r²SCAN+rVV10 single point with band energies, 7 runs (15 atoms, 5×5×5 k-mesh): from 17 s (bands at 60 k-points) to 88 s (bands at 1,098 k-points) on 16 vCPUs, summing to 4.4 min.", "BoltzTraP2, band interpolation and Boltzmann transport, 4 runs (15 atoms): from 3 s (4 bands, 60 irreducible k-points) to 6 s (5 bands, 1,098 irreducible k-points) on 4 vCPUs (Intel Xeon), summing to 16 s.", "Together these used 71 vCPU-minutes."]}}